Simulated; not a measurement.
{"formula": "Ti3NiPd3", "space_group": "C2/m", "property": "Bader charges", "method": {"name": "r²SCAN, with Bader's analysis of the density", "program": "our DFT code", "known_error": "In our tests on over 100 crystals, our DFT code's and VASP's mean charges of an element differed by 0.01 e in the median, and by about 0.3 e at most, in perchlorates, where our DFT code's match a calculation with all the electrons."}, "notes": ["Sites are numbered by element in the order of the structure's list, and are given only where an element's atoms differ by 0.05 e or more.", "A Bader charge is not an oxidation state: in a salt it's usually smaller, and in an alloy it also counts how the atoms share the space.", "Our own script averages the atoms' charges, and gives any maximum of the density on a bond between two like atoms of a non-metal or metalloid to those atoms.", "Electrons between the atoms, as in an electride, count as an atom's unless the density has a maximum there."], "caution": "The crystal's structure or ground state is in some doubt; see the notes after the results.", "values": {"mean_charges_e": {"Ti": 1.34, "Ni": -0.76, "Pd": -1.09}, "charges_of_unlike_sites_e": {"Ti1": 1.21, "Ti2": 1.41, "Pd1": -0.75, "Pd2": -1.49, "Pd3": -1.03}, "mean_basin_volumes_Å3": {"Ti": 10.7, "Ni": 14.4, "Pd": 19.6}}, "structure": {"cell": {"a": 6.159, "b": 7.981, "c": 8.563, "beta": 92.62}, "sites": [["Ti", "4i", 0.1865, 0, 0.437], ["Ti", "8j", 0.1808, 0.1876, 0.766], ["Ni", "4i", 0.4894, 0, 0.7378], ["Pd", "4g", 0, 0.3253, 0], ["Pd", "4h", 0, 0.2944, 0.5], ["Pd", "4i", 0.1405, 0, 0.1246]], "relaxed_in": "r²SCAN", "starting_structure": "a calculated one from the Alexandria database"}, "ground_state": {"method": "r²SCAN", "program": "our DFT code", "energy_above_hull_meV_per_atom": 91, "magnetic_order": "ferromagnetic", "kind_of_order_is_decided_in_this_method": false}, "notes_on_the_results": {"notes": ["The remaining notes are on the crystal's structure and ground state.", "The magnetic order is undecided, since the lowest states are too close to rank with confidence. DFT often gives a metal weak moments that the real one lacks, so this one's may not be real."]}, "run_times": {"this_property": ["Our DFT code, r²SCAN single point with Bader charges (14 atoms, 512 k-points, spin-polarised): 1.9 min on 16 vCPUs (Intel Xeon)."]}}